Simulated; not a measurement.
{"formula": "Mn2Mo3O8", "space_group": "P6_3mc", "property": "phonon spectrum", "method": {"name": "harmonic phonons by finite displacements in r²SCAN+U", "program": "The DFT code for the forces and phonopy 4.13 for the interpolation, with our own scripts for the force constants and sums", "known_error": "In our tests of r²SCAN on magnetic insulators, mostly with a U, the highest optical frequency at Γ, without any longitudinal shift, was typically 1% from the measured one and at worst 35% (17 crystals), and the entropy, which lacks the spins' part, up to 22% too low (4)."}, "notes": ["The force constants are from frozen waves at 4 distinct wavevectors, on a superlattice that is at least 11 Å across.", "The LO–TO splitting is from Born charges and ε∞ found by perturbation theory with PBEsol+U, on the crystal as relaxed in PBEsol+U, with a U of 3.9 eV on Mn and 4.38 eV on Mo, so the longitudinal modes and the highest frequency are less sure than the rest.", "The sums over the modes are given whether or not the crystal survives to each temperature, and leave out anharmonicity, thermal expansion and the spins' part.", "An instability between the calculated wavevectors could be missed, as could a weak one to a uniform strain.", "The Debye temperature is that of a Debye spectrum with the same mean frequency, and can lie far from the usual one, which rests on the sound waves.", "The dispersion's lines are in the reciprocal axes of the conventional cell, and run from Γ up to the wave that doubles the primitive cell. A point with * is interpolated, which is least sure for the lowest branches, and can make a real mode imaginary. At ζ = 0 the longitudinal modes have their shift for that direction.", "The remaining notes are on the crystal's structure and ground state.", "A U works against bonds between atoms of Mo or W, and favours moments in their place. There are such bonds in this crystal, whose energy above the hull may therefore be much too high, unless the competing phases have them too.", "In our tests on oxides, the gap in r²SCAN with a U missed measured ones by 0.5 eV on average, and was about as often too wide as too narrow.", "r²SCAN+U can choose the wrong magnetic order, or give one to a crystal that really has none."], "caution": "The crystal's structure or ground state is in some doubt; see the notes after the results.", "values": {"has_imaginary_modes": false, "highest_frequency_cm-1": 826, "optical_frequencies_at_gamma_cm-1": [62, 62, 141, 141, 143, 144, 149, 160, 160, 180, 180, 184, 184, 200, 204, 211, 211, 215, 215, 248, 249, 260, 260, 268, 268, 298, 298, 312, 312, 338, 338, 346, 346, 361, 371, 371, 374, 381, 383, 422, 422, 426, 426, 431, 431, 436, 436, 446, 447, 456, 463, 463, 463, 463, 484, 505, 505, 507, 507, 531, 543, 543, 547, 547, 558, 630, 630, 722, 726, 726, 731, 731, 731, 785, 825], "frequencies_at_zone_boundary_cm-1": {"A": [40, 40, 40, 40, 96, 96, 143, 143, 154, 154, 154, 154, 180, 180, 180, 180, 202, 202, 214, 214, 214, 214, 263, 263, 263, 263, 273, 273, 305, 305, 305, 305, 343, 343, 343, 343, 367, 367, 372, 372, 383, 383, 424, 424, 424, 424, 433, 433, 433, 433, 449, 449, 463, 463, 463, 463, 484, 484, 506, 506, 506, 506, 545, 545, 545, 545, 553, 553, 631, 631, 729, 729, 729, 729, 730, 730, 825, 825], "M": [95, 101, 107, 108, 117, 121, 140, 144, 154, 155, 156, 169, 176, 184, 189, 189, 202, 203, 213, 223, 231, 236, 236, 256, 260, 263, 284, 293, 296, 300, 314, 316, 322, 326, 334, 341, 374, 379, 383, 385, 398, 401, 403, 404, 404, 407, 417, 421, 435, 435, 435, 436, 447, 448, 470, 478, 496, 497, 498, 499, 527, 528, 529, 533, 539, 584, 587, 593, 602, 609, 713, 717, 722, 724, 760, 767, 775, 779], "L": [100, 100, 101, 101, 127, 127, 131, 131, 157, 157, 163, 163, 190, 190, 190, 190, 199, 199, 218, 218, 226, 226, 249, 249, 257, 257, 294, 294, 297, 297, 319, 319, 321, 321, 337, 337, 377, 377, 384, 384, 400, 400, 404, 404, 406, 406, 419, 419, 435, 435, 435, 435, 448, 448, 474, 474, 497, 497, 499, 499, 528, 528, 530, 530, 557, 557, 591, 591, 606, 606, 716, 716, 723, 723, 764, 764, 777, 777]}, "dispersion_cm-1": {"(ζ, 0, 0)": {"ζ = 0": [0, 0, 0, 62, 62, 141, 141, 143, 144, 149, 160, 160, 181, 181, 184, 185, 200, 204, 211, 211, 215, 216, 248, 249, 260, 260, 268, 277, 298, 312, 312, 313, 338, 346, 346, 346, 361, 371, 371, 374, 381, 383, 422, 422, 426, 429, 431, 435, 435, 446, 447, 448, 456, 463, 463, 463, 484, 492, 505, 507, 507, 531, 535, 543, 543, 547, 558, 578, 630, 630, 722, 726, 731, 731, 731, 750, 785, 825], "ζ = 1/4*": [49, 59, 86, 113, 115, 121, 131, 146, 154, 154, 162, 166, 173, 174, 185, 193, 196, 200, 206, 212, 215, 225, 242, 244, 253, 266, 278, 288, 304, 313, 324, 327, 328, 331, 337, 345, 362, 367, 378, 379, 389, 391, 412, 417, 417, 420, 424, 427, 434, 438, 444, 447, 448, 459, 465, 470, 491, 497, 501, 504, 514, 530, 535, 539, 541, 558, 573, 585, 615, 624, 717, 723, 724, 728, 747, 755, 779, 806], "ζ = 1/2": [95, 101, 107, 108, 117, 121, 140, 144, 154, 155, 156, 169, 176, 184, 189, 189, 202, 203, 213, 223, 231, 236, 236, 256, 260, 263, 284, 293, 296, 300, 314, 316, 322, 326, 334, 341, 374, 379, 383, 385, 398, 401, 403, 404, 404, 407, 417, 421, 435, 435, 435, 436, 447, 448, 470, 478, 496, 497, 498, 499, 527, 528, 529, 533, 539, 584, 587, 593, 602, 609, 713, 717, 722, 724, 760, 767, 775, 779]}, "(ζ, ζ, 0)": {"ζ = 0": [0, 0, 0, 62, 62, 141, 141, 143, 144, 149, 160, 160, 181, 181, 184, 185, 200, 204, 211, 211, 215, 216, 248, 249, 260, 260, 268, 277, 298, 312, 312, 313, 338, 346, 346, 346, 361, 371, 371, 374, 381, 383, 422, 422, 426, 429, 431, 435, 435, 446, 447, 448, 456, 463, 463, 463, 484, 492, 505, 507, 507, 531, 535, 543, 543, 547, 558, 578, 630, 630, 722, 726, 731, 731, 731, 750, 785, 825], "ζ = 1/3*": [101, 114, 118, 118, 130, 132, 132, 145, 157, 157, 161, 166, 166, 187, 189, 189, 204, 204, 211, 211, 230, 234, 237, 237, 272, 272, 282, 282, 298, 298, 308, 317, 339, 339, 345, 354, 371, 371, 374, 379, 394, 397, 403, 403, 405, 405, 419, 419, 429, 429, 440, 441, 445, 445, 496, 497, 497, 498, 498, 500, 500, 509, 538, 538, 563, 580, 580, 582, 601, 601, 712, 715, 725, 725, 759, 771, 772, 772], "ζ = 1/2": [95, 101, 107, 108, 117, 121, 140, 144, 154, 155, 156, 169, 176, 184, 189, 189, 202, 203, 213, 223, 231, 236, 236, 256, 260, 263, 284, 293, 296, 300, 314, 316, 322, 326, 334, 341, 374, 379, 383, 385, 398, 401, 403, 404, 404, 407, 417, 421, 435, 435, 435, 436, 447, 448, 470, 478, 496, 497, 498, 499, 527, 528, 529, 533, 539, 584, 587, 593, 602, 609, 713, 717, 722, 724, 760, 767, 775, 779]}, "(0, 0, ζ)": {"ζ = 0": [0, 0, 0, 62, 62, 141, 141, 143, 144, 149, 160, 160, 181, 181, 184, 184, 202, 204, 211, 211, 215, 215, 249, 260, 260, 268, 268, 288, 298, 298, 312, 312, 338, 338, 346, 346, 361, 371, 372, 374, 381, 383, 422, 422, 426, 426, 431, 431, 435, 435, 447, 453, 463, 463, 463, 463, 481, 484, 505, 505, 507, 507, 543, 543, 547, 547, 547, 558, 630, 633, 726, 726, 729, 731, 731, 731, 822, 825], "ζ = 1/4*": [21, 21, 50, 56, 56, 133, 143, 144, 145, 145, 158, 158, 180, 180, 182, 182, 202, 203, 212, 212, 215, 215, 258, 261, 261, 266, 266, 284, 300, 300, 310, 310, 340, 340, 345, 345, 363, 371, 371, 373, 382, 383, 422, 422, 426, 426, 431, 431, 435, 435, 447, 452, 463, 463, 463, 463, 482, 484, 505, 505, 506, 506, 543, 543, 546, 546, 549, 557, 630, 633, 727, 727, 730, 731, 731, 731, 823, 826], "ζ = 1/2": [40, 40, 40, 40, 96, 96, 143, 143, 154, 154, 154, 154, 180, 180, 180, 180, 202, 202, 214, 214, 214, 214, 263, 263, 263, 263, 273, 273, 305, 305, 305, 305, 343, 343, 343, 343, 367, 367, 372, 372, 383, 383, 424, 424, 424, 424, 433, 433, 433, 433, 449, 449, 463, 463, 463, 463, 484, 484, 506, 506, 506, 506, 545, 545, 545, 545, 553, 553, 631, 631, 729, 729, 729, 729, 730, 730, 825, 825]}}, "density_of_states": {"bin_width_cm-1": 50, "percent_of_modes": [0, 3, 7, 12, 8, 6, 9, 8, 15, 7, 7, 4, 2, 0, 6, 4, 0]}, "mean_frequency_cm-1": 380, "mean_frequency_by_element_cm-1": {"Mn": 199, "Mo": 275, "O": 465}, "debye_temperature_of_the_mean_frequency_K": 729, "widest_gap_cm-1": 79, "branch_groups": [{"branches": 36, "range_cm-1": [0, 354], "kinetic_energy_percent": {"Mo": 38, "Mn": 32, "O": 30}}, {"branches": 34, "range_cm-1": [360, 633], "kinetic_energy_percent": {"O": 87, "Mo": 11}}, {"branches": 8, "range_cm-1": [712, 826], "kinetic_energy_percent": {"O": 92}}], "zero_point_energy_meV_per_atom": 70.7, "vibrational_free_energy_meV_per_atom": {"50 K": 71, "100 K": 70, "200 K": 62, "298 K": 48, "600 K": -31, "1000 K": -190}, "vibrational_entropy_J_per_K_mol_atoms": {"50 K": 0.8, "100 K": 3.5, "200 K": 10.6, "298 K": 17.2, "600 K": 31.9, "1000 K": 44.0}, "isochoric_heat_capacity_J_per_K_mol_atoms": {"50 K": 1.9, "100 K": 6.5, "200 K": 14.3, "298 K": 18.6, "600 K": 23.0, "1000 K": 24.2}, "isochoric_specific_heat_at_298_K_J_per_g_K": 0.46, "mean_on_site_force_constant_N_per_m": {"Mn": 150, "Mo": 562, "O": 229}, "rms_displacement_along_one_axis_at_298_K_Å": {"Mn": 0.076, "Mo": 0.058, "O": 0.075}, "rms_displacement_along_one_axis_at_0_K_Å": {"Mn": 0.042, "Mo": 0.03, "O": 0.053}, "rms_displacement_by_axis_at_298_K_Å": {"Mn": {"c": 0.07, "perpendicular to c": 0.079}, "Mo": {"c": 0.063, "perpendicular to c": 0.055}, "O": {"c": 0.077, "perpendicular to c": 0.074}}}, "structure": {"cell": {"a": 5.799, "c": 10.303}, "sites": [["Mn", "2b", "1/3", "2/3", 0], ["Mn", "2b", "1/3", "2/3", 0.4381], ["Mo", "6c", 0.1453, 0.8547, 0.7021], ["O", "2a", 0, 0, 0.0637], ["O", "2b", "1/3", "2/3", 0.8031], ["O", "6c", 0.1644, 0.8356, 0.3159], ["O", "6c", 0.4876, 0.5124, 0.5929]], "relaxed_in": "r²SCAN+U (U = 1.7 eV on Mn and 2.7 eV on Mo)", "starting_structure": "a measured one from the Crystallography Open Database"}, "ground_state": {"method": "r²SCAN+U", "program": "dft", "energy_above_hull_meV_per_atom": 72, "magnetic_order": "antiferromagnetic"}, "notes_on_the_results": {"notes": ["The optical frequencies at Γ are without the shift of the longitudinal modes, which takes none above the highest.", "The zone's boundary is listed only where a wave doubles the cell. The softest mode there has 59% of its kinetic energy on Mo, 23% on O and 18% on Mn, and moves the atoms mostly perpendicular to c.", "The forces are those of its calculated antiferromagnetic order at 0 K.", "The remaining notes are on the crystal's structure and ground state.", "Started from a learned potential's guess instead, DFT relaxes the crystal into another form, with space group P6_3mc and 12.45 Å³ per atom, which is 16 meV per atom lower, and which the energy above the hull doesn't count."]}, "run_times": {"this_property": ["r²SCAN+U single point, 77 runs (spin-polarised): from 32 s (26 atoms, 144 k-points) to 13 min (52 atoms, 72 k-points) on 16 vCPUs, summing to 6.9 h.", "PBEsol+U single point (26 atoms, 48 k-points, spin-polarised): 25 s on 4 vCPUs (AMD EPYC).", "PBEsol+U single point (26 atoms, 196 k-points, spin-polarised): 22 s on 16 vCPUs (AMD EPYC).", "PBEsol+U relaxation (26 atoms, 48 k-points, spin-polarised, 7 steps): 20 s on 16 vCPUs (AMD EPYC).", "PBEsol+U single point with band energies, 2 runs (26 atoms, 196 k-points, spin-polarised): 37 s (bands at 64 k-points) and 39 s (bands at 49 k-points) on 16 vCPUs (AMD EPYC).", "PBEsol+U DFPT permittivity and Born charges with their ground state (26 atoms, 75 k-points, 144-point k-mesh for the field's response in a reduced basis, spin-polarised): 5.9 min on 16 vCPUs (AMD EPYC).", "phonopy, phonon spectrum and thermal properties from given force constants (26 atoms): 5 s on 4 vCPUs (AMD EPYC).", "phonopy, phonon density of states from given force constants (26 atoms): 3 s on 4 vCPUs (AMD EPYC).", "phonopy, phonon dispersion from given force constants (26 atoms): 2 s on 4 vCPUs (AMD EPYC).", "Together these used 112 vCPU-hours."]}}